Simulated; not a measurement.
{"formula": "Cr2AsSe", "space_group": "P-6m2", "property": "relaxed structure and formation energy", "method": {"name": "r²SCAN", "program": "dft", "known_error": "On magnetic metals in our tests, it missed measured formation enthalpies by 0.08 eV per atom and volumes by 2% on average. Its competing phases and elements may have used any of our builds. Put on one zero, their energies agreed within 0.13 meV per atom in nine of ten, but about one magnetic run in fifty ended in another state."}, "notes": ["A learned potential took the relaxation's first steps, and DFT finished it. No distortion of lower symmetry was looked for, except any that an order of spins or orbitals brings, so the crystal may be unstable against one.", "The hull is built from a list of measured and predicted phases of these elements, in the same method. Most of those were relaxed by a learned potential and then loosely by DFT, which in a few left the potential's cell as it was.", "In our tests the cohesive energies of 22 transition metals missed by 0.4 eV per atom on average, and a compound carries its elements' errors in proportion.", "The states at the Fermi level are averaged over about 0.1 eV.", "Our list of phases has no other structure of this formula, so none was compared.", "The relaxed crystal is itself among the listed phases, one from the Materials Project.", "r²SCAN can give a metal moments that are too large, or that the real one lacks, and can choose the wrong order.", "r²SCAN's large moments on Cr made several metals' volumes over 5% too large in our tests.", "r²SCAN puts the magnetic metals Cr, Fe and Co too low in energy beside many of their compounds, so this crystal's energy above the hull may be too high."], "values": {"formation_energy_eV_per_atom": -0.553, "energy_above_hull_meV_per_atom": 11, "cohesive_energy_eV_per_atom": 3.65, "band_gap_eV": 0.0, "states_at_fermi_level_per_eV_per_atom": 0.22, "unenhanced_sommerfeld_coefficient_mJ_per_K2_per_mol_of_atoms": 0.51, "density_g_per_cm3": 5.94, "volume_Å3_per_atom": 18.03, "magnetic_order": "ferromagnetic", "kind_of_order_is_decided_in_this_method": true, "net_moment_μB_per_formula_unit": 7.0, "dimensions_of_bonding": 3, "is_polar": false, "nearest_neighbours_Å": {"Cr–As": 2.59, "Cr–Se": 2.66}, "neighbours": {"Cr": "3 As at 2.59 Å, 3 Se at 2.66 Å and 1 Cr at 2.94 Å [CrAs₃Se₃ octahedron]", "As": "6 Cr at 2.59 Å", "Se": "6 Cr at 2.66 Å"}, "lowest_mixture_of_other_formulas": [{"formula": "CrAs", "space_group": "P6_3/mmc", "share_of_atoms": 0.5, "formation_energy_eV_per_atom": -0.404, "structure_is_from": "the Materials Project"}, {"formula": "Cr3Se4", "space_group": "C2/m", "share_of_atoms": 0.438, "formation_energy_eV_per_atom": -0.826, "structure_is_from": "the Materials Project"}, {"formula": "Cr", "share_of_atoms": 0.062}], "energy_above_that_mixture_meV_per_atom": 11}, "structure": {"cell": {"a": 3.693, "c": 6.106}, "sites": [["Cr", "2g", 0, 0, 0.2405], ["As", "1c", "1/3", "2/3", 0], ["Se", "1f", "2/3", "1/3", 0.5]], "relaxed_in": "r²SCAN", "before_relaxation": {"source": "a calculated one from the Alexandria database", "space_group": "P-6m2", "cell": {"a": 3.683, "c": 5.982}, "sites": [["Cr", "2g", 0, 0, 0.2403], ["As", "1c", "1/3", "2/3", 0], ["Se", "1f", "2/3", "1/3", 0.5]]}}, "notes_on_the_results": {"notes": ["Through its 3 As and 3 Se, Cr shares faces with 2 Cr, edges with 6 Cr, and corners with 12 Cr (Cr–As/Se–Cr 131 to 133°).", "The formation energy is relative to antiferromagnetic bcc Cr, black As (not its usual form) and trigonal Se.", "Its electrons could fill whole bands, but these overlap the next by at least 1.36 eV."]}, "run_times": {"relaxation_and_ground_state": ["The learned potential PET-OMat, first guess at the structure, which DFT may not use (4 atoms): 9 s on 4 vCPUs (AMD EPYC).", "r²SCAN single point, 11 runs (spin-polarised): from 8 s (4 atoms, 196 k-points) to 24 s (8 atoms, 300 k-points, light settings) on 4 vCPUs, summing to 2.9 min.", "r²SCAN single point, 4 runs (spin-polarised): from 8 s (8 atoms, 648 k-points) to 29 s (8 atoms, 1,944 k-points) on 16 vCPUs, summing to 65 s.", "r²SCAN relaxation, 2 runs (4 atoms, spin-polarised): 27 s (700 k-points, 5 steps) and 35 s (600 k-points, 6 steps) on 4 vCPUs (Intel Xeon).", "r²SCAN relaxation, 6 runs (spin-polarised): from 10 s (8 atoms, 240 k-points, 6 steps) to 18 s (4 atoms, 3,888 k-points, 4 steps) on 16 vCPUs, summing to 90 s.", "r²SCAN single point with band energies (4 atoms, 3,888 k-points, bands at 236 k-points, spin-polarised): 16 s on 16 vCPUs (AMD EPYC).", "r²SCAN single point with band energies (4 atoms, 3,888 k-points, bands at 8 k-points, spin-polarised): 27 s on 4 vCPUs (AMD EPYC).", "Together these used 64 vCPU-minutes."]}}